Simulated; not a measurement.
{"property": "migration barrier, by several methods", "host": "TiO2", "host_structure": "rutile", "defect": "interstitial Mn", "charge": 3, "unpaired_electrons": 4, "definition": "The highest point of the lowest path that was found on which the guest can travel without end in at least one direction, counted from the defect's lowest form (a form is a relaxed local minimum), at a fixed charge and spin. As for diffusion in equilibrium, the path needn't pass through that form, though a guest that starts there has to get out of it first. The guest may take a host atom's site while that atom stays beside it (within 3.3 Å for the lowest form, unless the path has a lower one, and about 4.5 Å on the way, or 0.3 Å more in the larger cell). It leaves out the energy to form the defect, and any trapping at others. That path is r²SCAN's, for travel along [0 0 1]. A rough first look in r²SCAN tried the charges +3, +2, +1 and 0, and set aside +1 and 0, for which it had no lowest form that held its carriers. This one was taken as the lowest of the rest over part of the gap. It needn't be the stable one at a given Fermi level.", "in_every_method": "The structures are r²SCAN's, in fixed supercells on the host's r²SCAN lattice, and the other methods' values are at those. A method shares the doubts of those that it builds on. There is no zero-point, thermal or spin–orbit term, and the two functionals have no added dispersion term. The number of unpaired electrons is held. A charged cell has a uniform background, and no correction, which would nearly cancel in a barrier.", "check_against_measurements": "The only measured barriers of interstitials in oxides were of H, Li and He in TiO₂, SnO₂ and In₂O₃. The methods agreed far better with each other than with those. The search can miss a lower form or path, which no later method would mend, and a measured barrier can include trapping or be along a harder direction.", "methods": [{"method": "r²SCAN", "program": "dft", "how": "Plane-wave PAW DFT, on the host's r²SCAN lattice, with the supercell fixed and all atoms free. Forms were relaxed from many starts and joined by climbing-image elastic bands, in r²SCAN at 420 eV, in 72 sites with one mean-value k-point. The search then went on from its low forms and hops in 270 sites with one mean-value k-point. In all it took 123 relaxations and 128 bands in r²SCAN. r²SCAN's barrier is from single points on the deciding structures, at 520 eV with 2×2×2 k-points. Those runs were made earlier, and aren't among the times below.", "known_error": "It missed 5 measured barriers in oxides by 0.42 eV on average (at worst 1.16 too low).", "barrier_eV": 0.57}, {"method": "HSE06", "program": "dft", "how": "r²SCAN's value, plus the change from r²SCAN to HSE06 in self-consistent single points, in 72 sites at 520 eV with one mean-value k-point.", "known_error": "It missed 5 measured barriers in oxides by 0.44 eV on average (at worst 1.17 too low).", "barrier_eV": 0.57}, {"method": "RPA+ on r²SCAN's orbitals", "program": "dft", "how": "r²SCAN's value, plus the change from r²SCAN to exact exchange with random-phase correlation and a local short-range correction, evaluated once on r²SCAN's orbitals. That is for the whole cell of 72 sites at 500 eV, without the cores' correlation, at the one k-point (½, ½, 0).", "known_error": "It missed 5 measured barriers in oxides by 0.47 eV on average (at worst 1.16 too low). Another k-point moved its change by up to 0.24 eV in a test with a small gap, and by 0.03 or less in four others.", "barrier_eV": 0.54, "each_run_with_its_scf": ["16.3 minutes on 32 vCPUs, with 22 GiB", "16.8 minutes on 32 vCPUs, with 21 GiB"]}, {"method": "RPA+ on HSE06's orbitals", "program": "dft", "how": "HSE06's value, plus the change from HSE06 to exact exchange with random-phase correlation and a local short-range correction, evaluated once on HSE06's orbitals. That is for the whole cell of 72 sites at 500 eV, without the cores' correlation, at the one k-point (½, ½, 0).", "known_error": "It missed 5 measured barriers in oxides by 0.47 eV on average (at worst 1.16 too low). Other k-points moved its change by up to 0.05 eV in five hops in Si and Ge.", "barrier_eV": 0.57, "each_run_with_its_scf": ["20.7 minutes on 32 vCPUs, with 28 GiB", "20.9 minutes on 32 vCPUs, with 28 GiB"]}, {"method": "CCSD(T) embedded in RPA+", "program": "dft", "how": "The value in RPA+ on HSE06's orbitals, plus the change when coupled cluster with singles, doubles and perturbative triples replaces it for 44 electrons on and around 1 Mn and 4 O, in the same cell and at the same k-point. It keeps about 8 to 11 virtual natural orbitals for each occupied one, with an MP2 correction for more. The rest of the crystal stays in RPA+.", "known_error": "It missed 5 measured barriers in oxides by 0.46 eV on average (at worst 1.13 too low). A larger region or more virtual orbitals moved it by up to 0.03 eV in five simple closed-shell hops.", "barrier_eV": 0.57, "each_run_with_its_scf_and_rpa": ["55.8 minutes on 32 vCPUs, with 41 GiB", "56.8 minutes on 32 vCPUs, with 39 GiB"]}], "warnings_in_those_runs": {"correlation_precision": "With these settings, the correlated method runs partly below double precision."}, "structures": {"about": "r²SCAN's places in the smaller cell, in Å, of the atoms near the change, at the minimum and then at the saddle, where like atoms are paired by nearness. The saddle needn't lie beside the minimum, so the arrows needn't show a single hop, and an atom's periodic image may be nearer to the guest than the place that is shown. A star marks CCSD(T)'s region.", "unit_cell_ang": [[4.597, 0.0, 0.0], [0.0, 4.597, 0.0], [0.0, 0.0, 2.953]], "supercell_ang": [[9.194, 0.0, 0.0], [0.0, 9.194, 0.0], [4.597, 4.597, 8.86]], "atoms": ["Mn* 0.00 0.00 0.00 → 0.00 0.00 -0.73", "O* 1.52 -1.00 0.00 → 1.46 -0.93 -0.11", "O* -1.52 1.00 0.00 → -1.46 0.94 -0.11", "O* 0.80 1.32 -1.36 → 0.93 1.46 -1.37", "O* -0.79 -1.31 -1.35 → -0.93 -1.46 -1.37", "O 0.79 1.31 1.35 → 0.84 1.38 1.41", "O -0.80 -1.32 1.36 → -0.84 -1.38 1.40", "Ti 0.07 -2.67 0.00 → 0.04 -2.63 0.02", "Ti -0.07 2.67 0.00 → -0.04 2.63 0.02", "O 1.43 -0.87 -2.94 → 1.38 -0.84 -2.87", "O -1.43 0.88 -2.94 → -1.38 0.85 -2.87", "Ti -2.50 0.00 -1.52 → -2.63 -0.05 -1.49", "Ti 2.50 0.00 -1.52 → 2.63 0.05 -1.48", "Ti -2.50 0.00 1.52 → -2.31 -0.02 1.51", "Ti 2.50 0.00 1.52 → 2.31 0.02 1.51", "Ti 0.03 -2.14 -2.91 → 0.02 -2.30 -2.98", "Ti -0.03 2.14 -2.91 → -0.03 2.31 -2.98"]}, "run_times": ["r²SCAN single point, in the DFT code, 2 runs (73 atoms): 13 to 14 s each on 16 vCPUs (AMD EPYC).", "HSE06 single point, in the DFT code, 2 runs (73 atoms): 58 to 74 s each on 16 vCPUs (AMD EPYC).", "RPA+ single point on r²SCAN's orbitals, in the DFT code, 2 runs (73 atoms): 978 to 1,010 s each on 32 vCPUs (AMD EPYC).", "RPA+ single point on HSE06's orbitals, in the DFT code, 2 runs (73 atoms): 1,242 to 1,255 s each on 32 vCPUs (AMD EPYC).", "CCSD(T) within RPA+ single point on HSE06's orbitals, in the DFT code, 2 runs (73 atoms): 3,351 to 3,409 s each on 32 vCPUs (AMD EPYC)."]}